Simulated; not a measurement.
{"formula": "GdY3O6", "space_group": "C2", "property": "infrared spectrum", "method": {"name": "r²SCAN, from the harmonic vibrations at Γ and the Born charges, with those charges from Berry phases, and with the electronic permittivity in HSE06", "program": "dft", "known_error": "In our tests of r²SCAN on 200 measured infrared and Raman lines of 41 crystals, half of the frequencies were within 1.6% and nine in ten within 7%, soft ones worst, but no intensity was compared with a measurement; none of those tests was on a magnet."}, "notes": ["In our tests HSE06's electronic permittivity was 5% below the measured one in MnO, and 7 to 25% below PBEsol+U's in four oxides.", "By symmetry, the optical modes are 57A + 60B, seen in both Raman and infrared spectra.", "Only a few kinds of bond are examined in naming a mode's motion, so it may also stretch others.", "The lines are at their harmonic, transverse frequencies. Stability away from Γ wasn't calculated. Intensities are areas, averaged over directions and for a mole of the formula as it's written. A relative one has the largest as 100. Brackets give the direction of the field that is absorbed. Only the main shares of the kinetic energy are given.", "The remaining notes are on the crystal's structure and ground state.", "The gap in r²SCAN is typically 20 to 30% too narrow, by our tests.", "r²SCAN can choose the wrong magnetic order, or give one to a crystal that really has none."], "caution": "Some of these results are doubtful; see the notes after them.", "structure": {"cell": {"a": 15.073, "b": 10.658, "c": 10.653, "beta": 134.97}, "sites": [["Gd", "2a", 0, 0, 0], ["Gd", "2a", 0, 0.4985, 0], ["Gd", "4c", 0.0322, 0.7174, 0.7814], ["Y", "2b", 0, 0.4344, 0.5], ["Y", "2b", 0, 0.9358, 0.5], ["Y", "4c", 0.0329, 0.2174, 0.2837], ["Y", "4c", 0.2478, 0.2166, 0.7483], ["Y", "4c", 0.2498, 0.218, 0.2498], ["Y", "4c", 0.2496, 0.4673, 0.9665], ["Y", "4c", 0.2496, 0.9673, 0.5318], ["O", "4c", 0.1084, 0.0876, 0.5098], ["O", "4c", 0.1103, 0.3457, 0.2104], ["O", "4c", 0.1109, 0.5866, 0.707], ["O", "4c", 0.1127, 0.8467, 0.0149], ["O", "4c", 0.1189, 0.3163, 0.7594], ["O", "4c", 0.1211, 0.1202, 0.9787], ["O", "4c", 0.121, 0.8177, 0.4821], ["O", "4c", 0.1232, 0.6188, 0.264], ["O", "4c", 0.1518, 0.3579, 0.5221], ["O", "4c", 0.1528, 0.0782, 0.2837], ["O", "4c", 0.1523, 0.8598, 0.7815], ["O", "4c", 0.1534, 0.5764, 0.0231]], "relaxed_in": "r²SCAN", "starting_structure": "a guess, made by putting other elements into another crystal's structure, and relaxing or resizing it with learned potentials"}, "values": {"infrared_active_lines": 117, "strongest_line_cm-1": 354, "its_intensity_km_per_mol": 1077, "total_intensity_km_per_mol": 8382, "highest_polar_longitudinal_frequency_cm-1": 624, "lines": [{"frequency_cm-1": 98, "symmetry": "A (∥ b)", "relative_intensity": 0, "raman_active": true, "kinetic_energy": "Gd 76%, Y 18%"}, {"frequency_cm-1": 104, "symmetry": "B (⊥ b)", "relative_intensity": 0, "raman_active": true, "kinetic_energy": "Gd 65%, Y 28%"}, {"frequency_cm-1": 105, "symmetry": "A (∥ b)", "relative_intensity": 0, "raman_active": true, "kinetic_energy": "Y 57%, Gd 36%"}, {"frequency_cm-1": 107, "symmetry": "B (⊥ b)", "relative_intensity": 0, "raman_active": true, "kinetic_energy": "Gd 66%, Y 28%"}, {"frequency_cm-1": 110, "symmetry": "A (∥ b)", "relative_intensity": 0, "raman_active": true, "kinetic_energy": "Gd 59%, Y 35%"}, {"frequency_cm-1": 116, "symmetry": "B (⊥ b)", "relative_intensity": 0, "raman_active": true, "kinetic_energy": "Gd 60%, Y 34%"}, {"frequency_cm-1": 118, "symmetry": "B (⊥ b)", "relative_intensity": 0, "raman_active": true, "kinetic_energy": "Y 48%, Gd 46%"}, {"frequency_cm-1": 118, "symmetry": "B (⊥ b)", "relative_intensity": 0, "raman_active": true, "kinetic_energy": "Y 84%"}, {"frequency_cm-1": 119, "symmetry": "A (∥ b)", "relative_intensity": 0, "raman_active": true, "kinetic_energy": "Y 54%, Gd 39%"}, {"frequency_cm-1": 121, "symmetry": "B (⊥ b)", "relative_intensity": 0, "raman_active": true, "kinetic_energy": "Y 56%, Gd 38%"}, {"frequency_cm-1": 122, "symmetry": "A (∥ b)", "relative_intensity": 0, "raman_active": true, "kinetic_energy": "Y 76%, Gd 16%"}, {"frequency_cm-1": 128, "symmetry": "A (∥ b)", "relative_intensity": 0, "raman_active": true, "kinetic_energy": "Y 86%"}, {"frequency_cm-1": 138, "symmetry": "A (∥ b)", "relative_intensity": 0, "raman_active": true, "kinetic_energy": "Gd 55%, Y 38%"}, {"frequency_cm-1": 138, "symmetry": "B (⊥ b)", "relative_intensity": 0, "raman_active": true, "kinetic_energy": "Gd 64%, Y 31%"}, {"frequency_cm-1": 146, "symmetry": "B (⊥ b)", "relative_intensity": 0, "raman_active": true, "kinetic_energy": "Y 52%, Gd 43%"}, {"frequency_cm-1": 151, "symmetry": "A (∥ b)", "relative_intensity": 0, "raman_active": true, "kinetic_energy": "Y 88%"}, {"frequency_cm-1": 152, "symmetry": "B (⊥ b)", "relative_intensity": 0, "raman_active": true, "kinetic_energy": "Y 66%, Gd 30%"}, {"frequency_cm-1": 155, "symmetry": "B (⊥ b)", "relative_intensity": 0, "raman_active": true, "kinetic_energy": "Y 73%, Gd 22%"}, {"frequency_cm-1": 155, "symmetry": "B (⊥ b)", "relative_intensity": 0, "raman_active": true, "kinetic_energy": "Y 69%, Gd 25%"}, {"frequency_cm-1": 156, "symmetry": "A (∥ b)", "relative_intensity": 0, "raman_active": true, "kinetic_energy": "Y 64%, Gd 30%"}, {"frequency_cm-1": 160, "symmetry": "B (⊥ b)", "relative_intensity": 0, "raman_active": true, "kinetic_energy": "Y 75%, Gd 19%"}, {"frequency_cm-1": 161, "symmetry": "A (∥ b)", "relative_intensity": 0, "raman_active": true, "kinetic_energy": "Y 74%, Gd 21%"}, {"frequency_cm-1": 165, "symmetry": "B (⊥ b)", "relative_intensity": 0, "raman_active": true, "kinetic_energy": "Y 84%"}, {"frequency_cm-1": 173, "symmetry": "B (⊥ b)", "relative_intensity": 0, "raman_active": true, "kinetic_energy": "Y 82%"}, {"frequency_cm-1": 177, "symmetry": "A (∥ b)", "relative_intensity": 0, "raman_active": true, "kinetic_energy": "Y 87%"}, {"frequency_cm-1": 178, "symmetry": "A (∥ b)", "relative_intensity": 0, "raman_active": true, "kinetic_energy": "Y 83%"}, {"frequency_cm-1": 183, "symmetry": "B (⊥ b)", "relative_intensity": 0, "raman_active": true, "kinetic_energy": "Y 87%"}, {"frequency_cm-1": 186, "symmetry": "B (⊥ b)", "relative_intensity": 0, "raman_active": true, "kinetic_energy": "Y 88%"}, {"frequency_cm-1": 188, "symmetry": "A (∥ b)", "relative_intensity": 0, "raman_active": true, "kinetic_energy": "Y 86%"}, {"frequency_cm-1": 190, "symmetry": "A (∥ b)", "relative_intensity": 0, "raman_active": true, "kinetic_energy": "Y 88%"}, {"frequency_cm-1": 198, "symmetry": "A (∥ b)", "relative_intensity": 0, "raman_active": true, "kinetic_energy": "Y 49%, Gd 42%"}, {"frequency_cm-1": 214, "symmetry": "B (⊥ b)", "relative_intensity": 1, "raman_active": true, "kinetic_energy": "Y 66%, Gd 23%"}, {"frequency_cm-1": 219, "symmetry": "B (⊥ b)", "relative_intensity": 0, "raman_active": true, "kinetic_energy": "Y 74%, Gd 17%"}, {"frequency_cm-1": 219, "symmetry": "A (∥ b)", "relative_intensity": 0, "raman_active": true, "kinetic_energy": "Y 81%"}, {"frequency_cm-1": 221, "symmetry": "B (⊥ b)", "relative_intensity": 0, "raman_active": true, "kinetic_energy": "Y 78%"}, {"frequency_cm-1": 224, "symmetry": "B (⊥ b)", "relative_intensity": 0, "raman_active": true, "kinetic_energy": "Y 78%"}, {"frequency_cm-1": 227, "symmetry": "A (∥ b)", "relative_intensity": 2, "raman_active": true, "kinetic_energy": "Y 76%"}, {"frequency_cm-1": 228, "symmetry": "A (∥ b)", "relative_intensity": 0, "raman_active": true, "kinetic_energy": "Y 81%"}, {"frequency_cm-1": 230, "symmetry": "B (⊥ b)", "relative_intensity": 3, "raman_active": true, "kinetic_energy": "Y 79%"}, {"frequency_cm-1": 234, "symmetry": "A (∥ b)", "relative_intensity": 0, "raman_active": true, "kinetic_energy": "Y 88%"}, {"frequency_cm-1": 235, "symmetry": "B (⊥ b)", "relative_intensity": 2, "raman_active": true, "kinetic_energy": "Y 82%, O 17%"}, {"frequency_cm-1": 236, "symmetry": "A (∥ b)", "relative_intensity": 0, "raman_active": true, "kinetic_energy": "Y 86%"}, {"frequency_cm-1": 279, "symmetry": "B (⊥ b)", "relative_intensity": 29, "raman_active": true, "kinetic_energy": "Y 60%, O 28%"}, {"frequency_cm-1": 281, "symmetry": "B (⊥ b)", "relative_intensity": 2, "raman_active": true, "kinetic_energy": "Y 79%"}, {"frequency_cm-1": 283, "symmetry": "A (∥ b)", "relative_intensity": 7, "raman_active": true, "kinetic_energy": "Y 79%"}, {"frequency_cm-1": 285, "symmetry": "B (⊥ b)", "relative_intensity": 72, "raman_active": true, "kinetic_energy": "O 74%, Y 24%", "motion": "stretches Y–O"}, {"frequency_cm-1": 285, "symmetry": "B (⊥ b)", "relative_intensity": 64, "raman_active": true, "kinetic_energy": "O 66%, Y 33%", "motion": "stretches Y–O"}, {"frequency_cm-1": 285, "symmetry": "A (∥ b)", "relative_intensity": 79, "raman_active": true, "kinetic_energy": "O 75%, Y 23%", "motion": "stretches Y–O"}, {"frequency_cm-1": 302, "symmetry": "A (∥ b)", "relative_intensity": 0, "raman_active": true, "kinetic_energy": "O 93%", "motion": "stretches Y–O"}, {"frequency_cm-1": 305, "symmetry": "B (⊥ b)", "relative_intensity": 14, "raman_active": true, "kinetic_energy": "O 90%", "motion": "stretches Y–O"}, {"frequency_cm-1": 306, "symmetry": "B (⊥ b)", "relative_intensity": 10, "raman_active": true, "kinetic_energy": "O 90%", "motion": "stretches Y–O"}, {"frequency_cm-1": 311, "symmetry": "A (∥ b)", "relative_intensity": 5, "raman_active": true, "kinetic_energy": "O 89%"}, {"frequency_cm-1": 311, "symmetry": "B (⊥ b)", "relative_intensity": 13, "raman_active": true, "kinetic_energy": "O 89%", "motion": "stretches Y–O"}, {"frequency_cm-1": 311, "symmetry": "B (⊥ b)", "relative_intensity": 17, "raman_active": true, "kinetic_energy": "O 86%", "motion": "stretches Y–O"}, {"frequency_cm-1": 312, "symmetry": "A (∥ b)", "relative_intensity": 29, "raman_active": true, "kinetic_energy": "O 85%", "motion": "stretches Y–O"}, {"frequency_cm-1": 314, "symmetry": "B (⊥ b)", "relative_intensity": 5, "raman_active": true, "kinetic_energy": "O 94%", "motion": "stretches Y–O"}, {"frequency_cm-1": 316, "symmetry": "A (∥ b)", "relative_intensity": 0, "raman_active": true, "kinetic_energy": "O 96%"}, {"frequency_cm-1": 317, "symmetry": "B (⊥ b)", "relative_intensity": 2, "raman_active": true, "kinetic_energy": "O 94%"}, {"frequency_cm-1": 319, "symmetry": "A (∥ b)", "relative_intensity": 21, "raman_active": true, "kinetic_energy": "O 93%", "motion": "stretches Y–O"}, {"frequency_cm-1": 320, "symmetry": "B (⊥ b)", "relative_intensity": 27, "raman_active": true, "kinetic_energy": "O 90%", "motion": "stretches Y–O"}, {"frequency_cm-1": 321, "symmetry": "A (∥ b)", "relative_intensity": 11, "raman_active": true, "kinetic_energy": "O 95%", "motion": "stretches Y–O"}, {"frequency_cm-1": 321, "symmetry": "B (⊥ b)", "relative_intensity": 33, "raman_active": true, "kinetic_energy": "O 91%", "motion": "stretches Y–O"}, {"frequency_cm-1": 323, "symmetry": "A (∥ b)", "relative_intensity": 0, "raman_active": true, "kinetic_energy": "O 97%"}, {"frequency_cm-1": 337, "symmetry": "B (⊥ b)", "relative_intensity": 3, "raman_active": true, "kinetic_energy": "O 96%", "motion": "stretches Y–O"}, {"frequency_cm-1": 339, "symmetry": "B (⊥ b)", "relative_intensity": 2, "raman_active": true, "kinetic_energy": "O 96%", "motion": "stretches Y–O"}, {"frequency_cm-1": 340, "symmetry": "A (∥ b)", "relative_intensity": 0, "raman_active": true, "kinetic_energy": "O 96%", "motion": "stretches Y–O"}, {"frequency_cm-1": 341, "symmetry": "B (⊥ b)", "relative_intensity": 1, "raman_active": true, "kinetic_energy": "O 96%"}, {"frequency_cm-1": 342, "symmetry": "B (⊥ b)", "relative_intensity": 0, "raman_active": true, "kinetic_energy": "O 97%"}, {"frequency_cm-1": 343, "symmetry": "A (∥ b)", "relative_intensity": 0, "raman_active": true, "kinetic_energy": "O 97%", "motion": "stretches Y–O"}, {"frequency_cm-1": 345, "symmetry": "A (∥ b)", "relative_intensity": 0, "raman_active": true, "kinetic_energy": "O 95%", "motion": "stretches Y–O"}, {"frequency_cm-1": 347, "symmetry": "A (∥ b)", "relative_intensity": 0, "raman_active": true, "kinetic_energy": "O 96%", "motion": "stretches Y–O"}, {"frequency_cm-1": 351, "symmetry": "A (∥ b)", "relative_intensity": 24, "raman_active": true, "kinetic_energy": "O 93%"}, {"frequency_cm-1": 352, "symmetry": "B (⊥ b)", "relative_intensity": 86, "raman_active": true, "kinetic_energy": "O 89%", "motion": "stretches Y–O"}, {"frequency_cm-1": 354, "symmetry": "A (∥ b)", "relative_intensity": 62, "raman_active": true, "kinetic_energy": "O 90%", "motion": "stretches Y–O"}, {"frequency_cm-1": 354, "symmetry": "B (⊥ b)", "relative_intensity": 100, "raman_active": true, "kinetic_energy": "O 89%", "motion": "stretches Y–O"}, {"frequency_cm-1": 367, "symmetry": "B (⊥ b)", "relative_intensity": 0, "raman_active": true, "kinetic_energy": "O 93%", "motion": "stretches Y–O"}, {"frequency_cm-1": 370, "symmetry": "A (∥ b)", "relative_intensity": 0, "raman_active": true, "kinetic_energy": "O 93%", "motion": "stretches Y–O"}, {"frequency_cm-1": 370, "symmetry": "B (⊥ b)", "relative_intensity": 1, "raman_active": true, "kinetic_energy": "O 93%", "motion": "stretches Y–O"}, {"frequency_cm-1": 371, "symmetry": "A (∥ b)", "relative_intensity": 0, "raman_active": true, "kinetic_energy": "O 93%", "motion": "stretches Y–O"}, {"frequency_cm-1": 372, "symmetry": "A (∥ b)", "relative_intensity": 0, "raman_active": true, "kinetic_energy": "O 94%", "motion": "stretches Y–O"}, {"frequency_cm-1": 381, "symmetry": "A (∥ b)", "relative_intensity": 0, "raman_active": true, "kinetic_energy": "O 92%", "motion": "stretches Y–O"}, {"frequency_cm-1": 385, "symmetry": "A (∥ b)", "relative_intensity": 0, "raman_active": true, "kinetic_energy": "O 95%", "motion": "stretches Y–O"}, {"frequency_cm-1": 386, "symmetry": "B (⊥ b)", "relative_intensity": 0, "raman_active": true, "kinetic_energy": "O 96%", "motion": "stretches Y–O"}, {"frequency_cm-1": 387, "symmetry": "B (⊥ b)", "relative_intensity": 0, "raman_active": true, "kinetic_energy": "O 95%", "motion": "stretches Y–O"}, {"frequency_cm-1": 388, "symmetry": "A (∥ b)", "relative_intensity": 0, "raman_active": true, "kinetic_energy": "O 92%", "motion": "stretches Y–O"}, {"frequency_cm-1": 400, "symmetry": "A (∥ b)", "relative_intensity": 3, "raman_active": true, "kinetic_energy": "O 98%", "motion": "stretches Y–O"}, {"frequency_cm-1": 401, "symmetry": "B (⊥ b)", "relative_intensity": 2, "raman_active": true, "kinetic_energy": "O 98%"}, {"frequency_cm-1": 402, "symmetry": "B (⊥ b)", "relative_intensity": 4, "raman_active": true, "kinetic_energy": "O 98%"}, {"frequency_cm-1": 413, "symmetry": "A (∥ b)", "relative_intensity": 0, "raman_active": true, "kinetic_energy": "O 97%", "motion": "stretches Y–O"}, {"frequency_cm-1": 424, "symmetry": "A (∥ b)", "relative_intensity": 0, "raman_active": true, "kinetic_energy": "O 96%", "motion": "stretches Y–O"}, {"frequency_cm-1": 425, "symmetry": "B (⊥ b)", "relative_intensity": 0, "raman_active": true, "kinetic_energy": "O 96%", "motion": "stretches Y–O"}, {"frequency_cm-1": 425, "symmetry": "B (⊥ b)", "relative_intensity": 0, "raman_active": true, "kinetic_energy": "O 97%", "motion": "stretches Y–O"}, {"frequency_cm-1": 428, "symmetry": "A (∥ b)", "relative_intensity": 0, "raman_active": true, "kinetic_energy": "O 96%", "motion": "stretches Y–O"}, {"frequency_cm-1": 443, "symmetry": "A (∥ b)", "relative_intensity": 3, "raman_active": true, "kinetic_energy": "O 98%", "motion": "stretches Y–O"}, {"frequency_cm-1": 443, "symmetry": "B (⊥ b)", "relative_intensity": 2, "raman_active": true, "kinetic_energy": "O 98%", "motion": "stretches Y–O"}, {"frequency_cm-1": 446, "symmetry": "B (⊥ b)", "relative_intensity": 3, "raman_active": true, "kinetic_energy": "O 98%", "motion": "stretches Y–O and Gd–O"}, {"frequency_cm-1": 453, "symmetry": "A (∥ b)", "relative_intensity": 0, "raman_active": true, "kinetic_energy": "O 99%", "motion": "stretches Y–O"}, {"frequency_cm-1": 454, "symmetry": "B (⊥ b)", "relative_intensity": 0, "raman_active": true, "kinetic_energy": "O 99%", "motion": "stretches Y–O"}, {"frequency_cm-1": 455, "symmetry": "B (⊥ b)", "relative_intensity": 0, "raman_active": true, "kinetic_energy": "O 99%", "motion": "stretches Y–O"}, {"frequency_cm-1": 469, "symmetry": "A (∥ b)", "relative_intensity": 0, "raman_active": true, "kinetic_energy": "O 99%", "motion": "stretches Y–O"}, {"frequency_cm-1": 470, "symmetry": "B (⊥ b)", "relative_intensity": 0, "raman_active": true, "kinetic_energy": "O 99%", "motion": "stretches Y–O"}, {"frequency_cm-1": 472, "symmetry": "B (⊥ b)", "relative_intensity": 0, "raman_active": true, "kinetic_energy": "O 99%", "motion": "stretches Y–O"}, {"frequency_cm-1": 506, "symmetry": "A (∥ b)", "relative_intensity": 0, "raman_active": true, "kinetic_energy": "O 95%", "motion": "stretches Y–O"}, {"frequency_cm-1": 520, "symmetry": "A (∥ b)", "relative_intensity": 0, "raman_active": true, "kinetic_energy": "O 95%", "motion": "stretches Y–O"}, {"frequency_cm-1": 522, "symmetry": "B (⊥ b)", "relative_intensity": 0, "raman_active": true, "kinetic_energy": "O 96%", "motion": "stretches Y–O"}, {"frequency_cm-1": 523, "symmetry": "B (⊥ b)", "relative_intensity": 0, "raman_active": true, "kinetic_energy": "O 95%", "motion": "stretches Y–O"}, {"frequency_cm-1": 549, "symmetry": "B (⊥ b)", "relative_intensity": 7, "raman_active": true, "kinetic_energy": "O 95%", "motion": "stretches Y–O"}, {"frequency_cm-1": 551, "symmetry": "A (∥ b)", "relative_intensity": 9, "raman_active": true, "kinetic_energy": "O 95%", "motion": "stretches Y–O"}, {"frequency_cm-1": 552, "symmetry": "B (⊥ b)", "relative_intensity": 7, "raman_active": true, "kinetic_energy": "O 94%", "motion": "stretches Y–O and Gd–O"}, {"frequency_cm-1": 557, "symmetry": "A (∥ b)", "relative_intensity": 0, "raman_active": true, "kinetic_energy": "O 100%", "motion": "stretches Y–O"}, {"frequency_cm-1": 563, "symmetry": "A (∥ b)", "relative_intensity": 0, "raman_active": true, "kinetic_energy": "O 100%", "motion": "stretches Y–O"}, {"frequency_cm-1": 565, "symmetry": "A (∥ b)", "relative_intensity": 0, "raman_active": true, "kinetic_energy": "O 100%", "motion": "stretches Gd–O and Y–O"}, {"frequency_cm-1": 577, "symmetry": "A (∥ b)", "relative_intensity": 0, "raman_active": true, "kinetic_energy": "O 95%", "motion": "stretches Y–O"}, {"frequency_cm-1": 580, "symmetry": "A (∥ b)", "relative_intensity": 0, "raman_active": true, "kinetic_energy": "O 95%", "motion": "stretches Y–O"}, {"frequency_cm-1": 583, "symmetry": "B (⊥ b)", "relative_intensity": 0, "raman_active": true, "kinetic_energy": "O 96%", "motion": "stretches Y–O"}, {"frequency_cm-1": 585, "symmetry": "B (⊥ b)", "relative_intensity": 0, "raman_active": true, "kinetic_energy": "O 96%", "motion": "stretches Y–O"}, {"frequency_cm-1": 586, "symmetry": "A (∥ b)", "relative_intensity": 0, "raman_active": true, "kinetic_energy": "O 96%", "motion": "stretches Y–O"}]}, "ground_state": {"method": "r²SCAN", "program": "dft", "energy_above_hull_meV_per_atom": 1, "magnetic_order": "ferrimagnetic", "kind_of_order_is_decided_in_this_method": false}, "notes_on_the_results": {"notes": ["The second strongest line, at 352 cm⁻¹, is 86% as strong as the strongest, so a small error could make them change places.", "The Born charges, as means over directions and each element's atoms, are 3.71 for Gd, 3.69 for Y and −2.46 for O. A line's dipole needn't follow from the mean Born charges, since their principal values run from 2.89 to 4.25 for Y.", "The remaining notes are on the crystal's structure and ground state.", "The magnetic order is undecided, since the lowest states are too close to rank with confidence. Its opposed Gd moments are equal, as in an antiferromagnet, and it counts as ferrimagnetic only because no symmetry relates their sites."]}, "run_times": {"this_property": ["r²SCAN finite-difference Γ-point phonons with their ground state (40 atoms, 24 k-points, spin-polarised): 1.9 h on 16 vCPUs (AMD EPYC).", "r²SCAN single point with Berry-phase polarisation, 121 runs (40 atoms, 3×3×3 k-mesh, spin-polarised): 4.3 to 11 min each on 16 vCPUs (AMD EPYC), summing to 12 h.", "HSE06 single point (40 atoms, 4 k-points, spin-polarised): 73 s on 16 vCPUs (AMD EPYC).", "HSE06 DFPT permittivity and Born charges with their ground state (40 atoms, 4 k-points, spin-polarised): 29 min on 32 vCPUs (AMD EPYC).", "Together these used 242 vCPU-hours."]}}